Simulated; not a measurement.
{"formula": "SmNi2Si2", "space_group": "I4/mmm", "property": "electric field gradients and quadrupole couplings", "method": {"name": "r²SCAN", "program": "our DFT code", "known_error": "In our tests on 74 crystals, 83 quadrupole couplings of various elements lay typically 10% from the measured ones, and within 25% four times in five, though small ones can be far off."}, "notes": ["In our tests on five metals of lanthanides with 4f in the core, each relaxed in both codes, our DFT code's and VASP's gradients at atoms other than the lanthanide and Pt differed by up to a quarter, and small ones and their asymmetries by more.", "The remaining notes are on the crystal's structure and ground state.", "Sm is calculated as trivalent, with its 4f electrons held in the core, so their moment and levels are left out. Its PAW file is pslibrary's, regenerated with an added f projector that was set by agreement with VASP."], "caution": "Some of these results are doubtful; see the notes after them.", "structure": {"cell": {"a": 4, "c": 9.523}, "sites": [["Sm", "2a", 0, 0, 0], ["Ni", "4d", 0, 0.5, 0.25], ["Si", "4e", 0, 0, 0.3697]], "relaxed_in": "r²SCAN", "starting_structure": "a measured one from the Crystallography Open Database"}, "values": {"sites": null}, "ground_state": {"method": "r²SCAN", "program": "our DFT code", "energy_above_hull_meV_per_atom": 0, "magnetic_order_without_4f_moments": "none"}, "notes_on_the_results": {"notes": ["The gradients are for atoms at rest. Vzz is the tensor's principal value of largest size, in 10²¹ V/m², and η its asymmetry. C_Q is the size of eQVzz/h, for ⁶¹Ni, which has spin 3/2 and Q = +162 mb (Stone, IAEA, INDC(NDS)-0833, 2021). None is given as a value, since a gradient at Ni didn't settle.", "The gradient at Ni didn't settle, since its Vzz of about +0.07 changes by 0.10 on a coarser mesh of k-points.", "Vzz at other sites: Sm −1.53, Si +2.61. Vzz at Sm is unsure, since the 4f electrons are frozen as a round shell, which leaves out their own gradient.", "At another element's site that isn't called unsure, a coarser mesh of k-points may change the gradient by up to a quarter, or by 0.04 × 10²¹ V/m² where it is small."]}, "run_times": {"this_property": ["Our DFT code, r²SCAN single point with electric field gradients, 2 runs (5 atoms): 17 s (3,087 k-points) and 29 s (5,400 k-points) on 4 vCPUs (AMD EPYC)."]}}